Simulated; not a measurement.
{"formula": "La2Au4Zn3Al", "space_group": "P-4m2", "property": "electric field gradients and quadrupole couplings", "method": {"name": "r²SCAN", "program": "dft", "known_error": "These runs use's own PAW data, which differ from the ground state's."}, "notes": ["The gradients are for atoms at rest. Vzz is the tensor's principal value of largest size. A coupling is the size of eQVzz/h, for the isotope's tabulated quadrupole moment Q (Stone, IAEA, INDC(NDS)-0833, 2021). A site's number counts its element's sites in the structure's order.", "Spin–orbit coupling is left out, which can move the gradients at and beside Au. In our tests it moved some heavy elements' by next to nothing, and Bi's in Bi₂Se₃ by over half."], "caution": "Some of these results are doubtful; see the notes after them.", "values": {"sites": {"La": {"Vzz_1e21_V_per_m2": 4.04, "asymmetry": 0.77, "isotope": "139La", "quadrupole_coupling_size_MHz": 20.1, "highest_NQR_line_MHz": 4.04}, "Au1": {"Vzz_1e21_V_per_m2": 8.0, "asymmetry": 0.0, "Vzz_axis": "along c", "isotope": "197Au", "quadrupole_coupling_size_MHz": 106, "highest_NQR_line_MHz": 52.9}, "Au2": {"Vzz_1e21_V_per_m2": 7.21, "asymmetry": 0.0, "Vzz_axis": "along c", "isotope": "197Au", "quadrupole_coupling_size_MHz": 95.4, "highest_NQR_line_MHz": 47.7}, "Au3": {"Vzz_1e21_V_per_m2": -10.2, "asymmetry": 0.59, "Vzz_axis": "at right angles to c", "isotope": "197Au", "quadrupole_coupling_size_MHz": 135, "highest_NQR_line_MHz": 71.5}, "Zn1": {"Vzz_1e21_V_per_m2": 1.08, "asymmetry": 0.0, "isotope": "67Zn", "quadrupole_coupling_size_MHz": 3.19, "highest_NQR_line_MHz": 0.956}, "Zn2": {"Vzz_1e21_V_per_m2": -2.24, "asymmetry": 0.14, "isotope": "67Zn", "quadrupole_coupling_size_MHz": 6.61, "highest_NQR_line_MHz": 1.98}, "Al": {"Vzz_1e21_V_per_m2": -0.64, "asymmetry": 0.0, "isotope": "27Al", "quadrupole_coupling_size_MHz": 2.27, "highest_NQR_line_MHz": 0.681}}}, "structure": {"cell": {"a": 4.489, "c": 10.282}, "sites": [["La", "2g", 0, 0.5, 0.2489], ["Au", "1a", 0, 0, 0], ["Au", "1b", 0.5, 0.5, 0], ["Au", "2g", 0, 0.5, 0.6269], ["Zn", "1c", 0.5, 0.5, 0.5], ["Zn", "2g", 0, 0.5, 0.8724], ["Al", "1d", 0, 0, 0.5]], "relaxed_in": "r²SCAN", "starting_structure": "a calculated one from the Alexandria database"}, "ground_state": {"method": "r²SCAN", "program": "dft", "energy_above_hull_meV_per_atom": 14, "magnetic_order": "none"}, "notes_on_the_results": {"notes": ["At Au3, a coarser mesh of k-points changes the gradient by 6%.", "By Löwdin's projections in the DFT code, Au1's d orbitals hold 9.73 electrons, and dxy + dx²−y² − (dxz + dyz)/2 − dz² is +0.02, with z along the axis of Vzz; Au2's d orbitals hold 9.73 electrons, and dxy + dx²−y² − (dxz + dyz)/2 − dz² is +0.02, with z along the axis of Vzz; Au3's d orbitals hold 9.63 electrons, and dxy + dx²−y² − (dxz + dyz)/2 − dz² is +0.05, with z along the axis of Vzz. These counts move charge from anions to cations, so they compare only between sites with like neighbours, and to about 0.03 electron. A positive imbalance makes Vzz more positive, but uneven p orbitals, which aren't counted, often outweigh it.", "The gradient at Au1, Au2 and Au3 is less sure than the known error says. Those of linear gold(I) were 11 to 38% too small, and those of square-planar gold(III) up to 1.9 mm/s off, most of all where the measured one is near zero.", "At La, Zn1, Zn2 and Al, a coarser mesh of k-points may change the gradient by up to a quarter, or by 0.04 × 10²¹ V/m² where it is small."]}, "run_times": {"this_property": ["r²SCAN single point with electric field gradients (10 atoms, 1,960 k-points): 4.2 min on 4 vCPUs (Intel Xeon).", "r²SCAN single point with electric field gradients on a coarser k-mesh as a check (10 atoms, 968 k-points): 1.7 min on 4 vCPUs (Intel Xeon).", "r²SCAN single point (10 atoms, 432 k-points): 50 s on 4 vCPUs (AMD EPYC).", "Together these used 27 vCPU-minutes."]}}